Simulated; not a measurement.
{"formula": "NaSmP2S6", "space_group": "P2_1/c", "property": "relaxed structure and ground state", "method": {"name": "HSEsol", "program": "our DFT code", "in_general": "The crystal is relaxed with density functional theory in our DFT code, a plane-wave PAW code, using HSEsol, a hybrid of PBEsol with a quarter of exact exchange at short range, with spin. DFT starts from a learned potential's guess (PET-MAD or PET-OMat) where that lies near the starting structure, and from the starting structure too where the guess goes far. A few collinear magnetic orders are tried wherever a moment survives, and the relaxation keeps the starting symmetry unless such an order lowers it. All this is at 0 K, for perfectly ordered crystals, without zero-point energy, spin–orbit coupling, a Hubbard U or long-range dispersion forces. Here r²SCAN relaxes each crystal first and searches its magnetic orders. HSEsol then relaxes it again on a coarser k-mesh, and its energy is corrected to the usual mesh by the change that r²SCAN shows between the two. In HSE06, where we tested it, that leaves an error of about 2 meV per atom in an insulator, and up to 20 in a metal. Where both functionals give a crystal no moments and a gap of over 0.15 eV, and r²SCAN shows that the coarser mesh displaces its structure, that is corrected in the same way.", "caveats": ["Sm's empty 4f level may really lie below the conduction band, and narrow the gap.", "Holding 4f in the core can leave false steps in formation energy against La and Lu, which keep it in the valence. We haven't measured them in HSEsol. A frozen 4f shell overstates the lanthanides' contraction. In our r²SCAN tests against measured cells, insulators' volumes were typically 2% too large with Pr or Nd and 1 to 2% too small with Dy to Tm, against 0.5% too large with Y, La or Lu.", "HSEsol keeps HSE06's screening length, which HSE06's authors chose partly by its agreement with 13 solids' measured band gaps, and this crystal may have been among them.", "Our PAW files hold the 4f electrons of Sm in the core, as those of a trivalent ion, so its 4f moments and levels are left out unless a method treats that shell by name."]}, "notes": ["Sm is calculated as trivalent, with its 4f electrons held in the core, so their moment and levels are left out. Its PAW file is pslibrary's, regenerated by Quantum ESPRESSO 7.5's atomic code with an added f projector that was set by agreement with VASP."], "structure": {"cell": {"a": 11.621, "b": 7.293, "c": 10.98, "beta": 111.98}, "sites": [["Na", "4e", 0.1422, 0.1092, 0.3723], ["Sm", "4e", 0.3456, 0.6096, 0.5874], ["P", "4e", 0.1952, 0.6153, 0.245], ["P", "4e", 0.3258, 0.1024, 0.7474], ["S", "4e", 0.0936, 0.5071, 0.3377], ["S", "4e", 0.1202, 0.6984, 0.0581], ["S", "4e", 0.218, 0.2054, 0.1283], ["S", "4e", 0.3079, 0.6837, 0.8508], ["S", "4e", 0.409, 0.1868, 0.9355], ["S", "4e", 0.4504, 0.5233, 0.1856]], "relaxed_in": "HSEsol", "starting_structure": "a measured one from the Crystallography Open Database", "before_relaxation": {"space_group": "P2_1/c", "cell": {"a": 11.579, "b": 7.299, "c": 11.072, "beta": 111.3}, "sites": [["Na", "4e", 0.1397, 0.109, 0.3791], ["Sm", "4e", 0.3461, 0.6099, 0.5906], ["P", "4e", 0.1927, 0.6145, 0.2493], ["P", "4e", 0.3232, 0.1036, 0.7495], ["S", "4e", 0.0879, 0.5068, 0.3385], ["S", "4e", 0.1191, 0.7004, 0.0651], ["S", "4e", 0.216, 0.2029, 0.1333], ["S", "4e", 0.307, 0.6853, 0.8547], ["S", "4e", 0.407, 0.1877, 0.9356], ["S", "4e", 0.4491, 0.5197, 0.1857]]}}, "values": {"volume_Å3_per_atom": 21.57, "density_g_per_cm3": 3.29, "formation_energy_eV_per_atom": -1.073, "band_gap_eV": 3.75, "least_direct_gap_eV": 3.85, "magnetic_order_without_4f_moments": "none"}, "measured": ["Measured at an unlisted temperature: a = 11.579 Å, b = 7.299 Å, c = 11.072 Å and β = 111.30° (Goh et al., Journal of Solid State Chemistry 160, 195, 2001; COD 1526110). The relaxed volume is 1.0% smaller. In the measured cell, the relaxed fractional coordinates put every atom within 0.09 Å of its measured place."], "notes_on_the_results": {"notes": ["Relaxed NaSmP₂S₆: space group P2_1/c, 40 atoms in the primitive cell, 21.57 Å³ per atom, 3.29 g/cm³", "Neighbours: Na has 8 S at 2.94 to 3.47 Å [1 more S at 4.05 Å]. Sm has 9 S at 2.86 to 3.26 Å. P1 and P2 have 3 S at 1.99 to 2.03 Å and 1 P at 2.19 Å. S1 has 1 P at 1.99 Å, 2 Na at 2.94 and 2.95 Å and 1 Sm at 3.26 Å. S2 and S3 have 1 P at 2.00 Å, 1 Sm at 2.86 to 2.88 Å and 2 Na at 2.94 to 3.47 Å. S4 and S5 have 1 P at 2.02 Å, 2 Sm at 2.89 to 3.13 Å and 1 Na at 2.94 to 3.27 Å. S6 has 1 P at 2.03 Å and 2 Sm at 2.89 and 2.97 Å. The shortest Sm–P distance is 3.50 Å and Na–P 3.61 Å.", "Formation energy: −1.073 eV per atom, from bcc Na (space group Im-3m), rhombohedral Sm (space group R-3m), black P (space group Cmce; measured enthalpies usually start from red P or else from white P, which lies higher) and orthorhombic S₈ (space group Fddd).", "Holding 4f in the core can leave false steps in formation energy against La and Lu, which keep it in the valence. We haven't measured them in HSEsol. A frozen 4f shell overstates the lanthanides' contraction. In our r²SCAN tests against measured cells, insulators' volumes were typically 2% too large with Pr or Nd and 1 to 2% too small with Dy to Tm, against 0.5% too large with Y, La or Lu. Sm's empty 4f level may really lie below the conduction band, and narrow the gap.", "Magnetism: no moments. Sm's 4f moment is left out, since its 4f electrons are held in the core.", "r²SCAN had relaxed the crystal to 22.29 Å³ per atom.", "Band gap (HSEsol): 3.75 eV, indirect, from a point near k = (0.31, 0.31, −0.39) to a point near k = (0.03, 0, −0.3). The least direct gap is 3.85 eV, at Γ. On this structure r²SCAN's gap is 3.19 eV, and its least direct gap is 3.29 eV. Here k is in the reciprocal axes of the conventional cell."]}, "run_times": {"this_calculation": ["The learned potential PET-OMat, first guess at the structure, which DFT may not use (40 atoms): 16 s on 4 vCPUs (AMD EPYC).", "Our DFT code, r²SCAN single point, 3 runs (40 atoms): from 12 s (12 k-points, spin-polarised) to 17 s (48 k-points) on 16 vCPUs (AMD EPYC), summing to 41 s.", "Our DFT code, r²SCAN single point (40 atoms, 9 k-points): 11 s on 4 vCPUs (AMD EPYC).", "Our DFT code, r²SCAN relaxation (40 atoms, 12 k-points, 9 steps): 21 s on 16 vCPUs (AMD EPYC).", "Our DFT code, HSEsol relaxation (40 atoms, 9 k-points, 9 steps): 17 min on 32 vCPUs (Intel Xeon).", "Our DFT code, r²SCAN single point with band energies, 3 runs (40 atoms, 18 k-points): from 24 s (bands at 15 k-points) to 53 s (bands at 51 k-points) on 16 vCPUs (Intel Xeon), summing to 2.0 min.", "Our DFT code, HSEsol single point with band energies (40 atoms, 9 k-points, bands at 5 k-points): 5.4 min on 32 vCPUs (Intel Xeon).", "Together these used 13 vCPU-hours."]}}